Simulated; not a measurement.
{"formula": "Sr3CaSn4O12", "space_group": "Pm", "property": "surface energy and band edges", "of": {"face": "(1 0 1)", "terminations": ["SrCa, with 4 O at 0.14 Å beneath it as cut", "O, with 2 O at 0.14 Å beneath it as cut"]}, "method": {"name": "r²SCAN on a slab", "program": "dft"}, "notes": ["The slab's two sides differ, so its energy and stress are their means, and any pair of numbers is in the order of the terminations.", "The slab is bare and stoichiometric. A learned potential (PET-OMat) chose its cut.", "The values leave out spin–orbit coupling.", "The remaining notes are on the crystal's structure and ground state.", "The gap in r²SCAN is typically 20 to 30% too narrow, by our tests."], "caution": "Some of these results are doubtful; see the notes after them.", "values": {"mean_surface_energy_J_per_m2": null, "ionisation_energy_eV": null, "electron_affinity_eV": null}, "structure": {"cell": {"a": 5.672, "b": 8.047, "c": 5.721, "beta": 89.93}, "sites": [["Sr", "1a", 0, 0, 0], ["Sr", "1a", 0.4836, 0, 0.4932], ["Sr", "1b", 0.4975, 0.5, 0.5594], ["Ca", "1b", 0.9841, 0.5, 0.0738], ["Sn", "2c", 0.4922, 0.2523, 0.0279], ["Sn", "2c", 0.993, 0.2517, 0.5307], ["O", "1a", 0.5627, 0, 0.0372], ["O", "1a", 0.9206, 0, 0.5507], ["O", "1b", 0.0632, 0.5, 0.4916], ["O", "1b", 0.4007, 0.5, 0.0158], ["O", "2c", 0.2069, 0.2113, 0.244], ["O", "2c", 0.2836, 0.2151, 0.7393], ["O", "2c", 0.708, 0.288, 0.3127], ["O", "2c", 0.787, 0.299, 0.8224]], "relaxed_in": "r²SCAN", "starting_structure": "a calculated one from the Materials Project", "slab": {"atoms": 100, "thickness_A": 20.2, "surface_cell": {"a": 8.05, "b": 8.05, "gamma": 90.0}}}, "ground_state": {"method": "r²SCAN", "program": "dft", "energy_above_hull_meV_per_atom": 8, "magnetic_order": "none"}, "notes_on_the_results": {"notes": ["As cut, the slab has an electric field inside, from a polar cut or from charge that passes between its sides, and it wasn't relaxed. Another termination of this face needn't have one. Such a field tilts a slab's levels, and makes its energy depend on its thickness. So its figures are unreliable, and none is given as a value.", "The cut breaks 10.8 Sr–O (2.49 to 3.14 Å), 6.2 Ca–O (2.39 to 2.82 Å) and 6.2 Sn–O (2.05 to 2.06 Å) bonds per nm², besides 4.6 Sr–O (3.18 to 3.23 Å) contacts, for the two new faces together."], "on_the_method": {"known_error": "None applies, since it gives no value."}}, "run_times": {"this_property": ["The learned potential PET-OMat, first guess at the structure, which DFT may not use (20 atoms): 10 s on 4 vCPUs (AMD EPYC).", "The learned potential PET-OMat, screening and relaxations of candidate slabs, 5 runs (at most 128 atoms): from 1.7 min (1 face) to 7.4 min (13 faces) on 16 vCPUs (AMD EPYC), summing to 19 min.", "r²SCAN single point, 20 runs: from 21 s (40 atoms, 9 k-points, cell with vacuum) to 11 min (100 atoms, 60 k-points, cell with vacuum) on 16 vCPUs, summing to 32 min.", "r²SCAN single point, 5 runs (20 atoms): from 16 s (48 k-points) to 42 s (72 k-points) on 4 vCPUs (Intel Xeon), summing to 2.5 min.", "r²SCAN relaxation in a fixed cell, 6 runs (cell with vacuum): from 34 s (40 atoms, 9 k-points, 6 steps) to 96 s (100 atoms, 6 k-points, 7 steps) on 16 vCPUs (Intel Xeon), summing to 5.7 min.", "r²SCAN single point with band energies, 3 runs (cell with vacuum): from 2.1 min (60 atoms, 16 k-points, bands at 38 k-points) to 9.3 min (100 atoms, 12 k-points, bands at 22 k-points) on 16 vCPUs (Intel Xeon), summing to 15 min.", "r²SCAN single point with band energies, 2 runs (20 atoms, bands at 1 k-point): 13 s (32 k-points) and 13 s (36 k-points) on 4 vCPUs (Intel Xeon).", "HSE06 single point (20 atoms, 32 k-points): 26 s on 16 vCPUs (AMD EPYC).", "HSE06 single point, 3 runs (cell with vacuum): from 39 s (40 atoms, 9 k-points) to 2.6 min (60 atoms, 6 k-points) on 16 vCPUs, summing to 5.0 min.", "Together these used 21 vCPU-hours.", "These runs were for 9 cuts of its faces together."]}}